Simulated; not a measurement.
{"formula": "Nb2Al", "space_group": "P4_2/mnm", "property": "surface energy and work function", "of": {"face": "(0 0 1)", "termination": "half a plane of Nb, with Nb6Al5 at 1.29 Å beneath it as cut"}, "method": {"name": "r²SCAN on a slab", "program": "dft", "known_error": "In our r²SCAN tests, work functions were 0.2 eV too low on average and up to 0.7 (37 faces of 16 crystals), and five elements' mean surface energies within 21% of measurement; compounds' are untested."}, "notes": ["The surface stress is rough: in our test on one face of a metal, it went from 0.8 to 1.9 N/m with the mesh and the thickness.", "The cut leaves half of one plane on each side, and a face that ends in a whole plane can have very different values.", "The cut breaks 30.2 Nb–Al (2.83 to 3.04 Å) and 26.2 Nb–Nb (2.55 to 3.30 Å) bonds per nm², for the two new faces together.", "The slab is bare and stoichiometric. A learned potential (PET-OMat) chose its cut and starting positions, from which r²SCAN relaxed it. A reconstruction may have been missed, and no other thickness was tried."], "values": {"surface_energy_J_per_m2": 2.38, "work_function_eV": 3.99, "tensile_surface_stress_averaged_over_directions_N_per_m": 2.4, "outer_atoms_move_out_from_slab_middle_A": {"Nb": -0.16}}, "structure": {"cell": {"a": 9.968, "c": 5.16}, "sites": [["Nb", "4f", 0.3961, 0.3961, 0], ["Nb", "8i", 0.1273, 0.465, 0], ["Nb", "8j", 0.1814, 0.1814, 0.2528], ["Al", "2a", 0, 0, 0], ["Al", "8i", 0.0669, 0.739, 0]], "relaxed_in": "r²SCAN", "starting_structure": "a calculated one from the Materials Project", "slab": {"atoms": 60, "thickness_A": 10.3, "surface_cell": {"a": 9.97, "b": 9.97, "gamma": 90.0}}}, "ground_state": {"method": "r²SCAN", "program": "dft", "energy_above_hull_meV_per_atom": 0, "magnetic_order": "none"}, "notes_on_the_results": {"notes": ["Another cut of this face gives 2.35 J/m², as the mean of its two sides."]}, "run_times": {"this_property": ["The learned potential PET-OMat, first guess at the structure, which DFT may not use (30 atoms): 9 s on 4 vCPUs (AMD EPYC).", "The learned potential PET-OMat, screening and relaxations of candidate slabs, 4 runs: from 36 s (at most 112 atoms, 1 face) to 1.8 min (at most 200 atoms, 4 faces) on 16 vCPUs (AMD EPYC), summing to 4.7 min.", "r²SCAN relaxation in a fixed cell, 5 runs (60 atoms, cell with vacuum): from 58 s (16 k-points, 6 steps) to 2.0 min (21 k-points, 7 steps) on 16 vCPUs (AMD EPYC), summing to 7.9 min.", "r²SCAN single point, 8 runs: from 29 s (30 atoms, 468 k-points) to 2.4 min (60 atoms, 66 k-points, cell with vacuum) on 16 vCPUs (AMD EPYC), summing to 9.8 min.", "Together these used 6.0 vCPU-hours.", "These runs were for 5 cuts of its faces together."]}}